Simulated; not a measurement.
{"formula": "AgMn2Cl6", "space_group": "P-31m", "property": "magnetocrystalline anisotropy and orbital moments", "method": {"name": "r²SCAN with spin–orbit coupling, by second variation with a local stand-in for r²SCAN's exchange–correlation kernel in the spins' response", "program": "dft", "known_error": "On 20 ferromagnetic metals in our tests, given their measured structures and orders, it had the measured easy direction for 15 and the anisotropy constant within a factor of two for 10, but another order can reverse its sign."}, "notes": ["The finest k-mesh has 2,016 points, with 117 empty bands and a smearing of 0.1 eV.", "The remaining notes are on the crystal's structure and ground state.", "r²SCAN+U can choose the wrong magnetic order, or give one to a crystal that really has none."], "caution": "The crystal's structure or ground state is in some doubt; see the notes after the results.", "values": {"anisotropy_constant_MJ_per_m3": null}, "structure": {"cell": {"a": 6.326, "c": 5.848}, "sites": [["Ag", "1a", 0, 0, 0], ["Mn", "2d", "1/3", "2/3", 0.5], ["Cl", "6k", 0.3464, 0, 0.2609]], "relaxed_in": "r²SCAN+U (U = 1.7 eV on Mn)", "starting_structure": "a calculated one from the Alexandria database"}, "ground_state": {"method": "r²SCAN+U", "program": "dft", "energy_above_hull_meV_per_atom": 13, "magnetic_order": "ferromagnetic"}, "notes_on_the_results": {"notes": ["None of the figures below is given as a value, since it is an oxide or a halide that comes out as a metal, which is often false and then spoils the anisotropy.", "Spin–orbit coupling is added to the collinear state by second variation. In r²SCAN the spin moments within atomic spheres are Ag −0.15, Mn 4.24 μB. This calculation leaves out the U, so its moments and gap differ from the ground state's. The net spin moment gives μ₀M = 0.52 T.", "The spins come out lying in the plane at right angles to c. Along c they cost 0.061 meV per magnetic atom more, so K = −0.096 MJ/m³, to within about 0.004 from the k-points and their smearing.", "Orbital moments within atomic spheres, in second variation, with the spins along c and then along [1 −1 0], and positive where parallel to the atom's spin: Ag 0.035 and 0.031; Mn −0.004 and −0.003 μB.", "The remaining notes are on the crystal's structure and ground state.", "The Mn ions lie on a symmetry axis and, by a rough count from the net moment, may have their d level partly filled. Uniform strains that split it led to no clearly lower state, but no run started from a Jahn–Teller distortion that alternates from ion to ion. So r²SCAN+U could have missed a gap that needs such a distortion, or an order of the orbitals or charges.", "The crystal comes out as a metal with its U, which suits insulators: a U favours moments, and an order of charges or orbitals that would open a gap can be missed."]}, "run_times": {"this_property": ["r²SCAN single point with force-theorem magnetic anisotropy, 2 runs (9 atoms, 252 k-points, spin-polarised): 20 s and 51 s (2,016-point k-mesh for the non-self-consistent bands) on 16 vCPUs (AMD EPYC).", "pymatgen, Ewald sums of magnetic dipoles: 1 s on 4 vCPUs (AMD EPYC).", "Together these used 19 vCPU-minutes."]}}